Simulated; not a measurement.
{"formula": "Na3SmBr6", "space_group": "R-3", "property": "point defect", "of": {"defect": "Sm on Na's site", "site": ["Na", "6c", 0, 0, 0.3116]}, "method": {"name": "HSE06 supercell at one k-point, with the atoms held where r²SCAN+rVV10 left them after a search in PBEsol, and corrected for its size, with the 4f electrons of Sm held in the core, as many as Sm³⁺ has", "program": "VASP 6.6.1, with our DFT code for the band gap and the permittivities, and pydefect 0.10.1 for the correction", "known_error": "This sort of defect wasn't checked systematically, but donors' levels deeper than 0.1 eV were 0.3 eV from measured ones on average, and anion vacancies' 0.5 eV; any level at which the 4f shell of Sm gains or loses an electron is missing, and so is any charge that needs one."}, "notes": ["Charges from +2 to −2 were calculated, in a supercell of 50 atoms whose images lie 10.8 Å apart. There, at one mean-value k-point, away from Γ, VASP relaxed 22 defect structures with PBEsol, and then, with r²SCAN+rVV10, the best at each charge that the defect held. A relaxation stops, often at its first step in the second functional, once it is predicted to gain under 4 meV more in the first or 8 meV in the second, and that gain is counted. One that runs out of steps may have up to 50 meV left. The size correction (after Kumagai and Oba) uses a static permittivity of 5.7 to 7.9 by axis. Of two sites it is on the one that is lowest at a charge of +2, by 0.10 eV in PBEsol. Its other charges were started only there, and on another site its levels may differ.", "The remaining notes are on the crystal's structure and ground state.", "Sm is calculated as trivalent, with its 4f electrons held in the core, so their moment and levels are left out. Its PAW file is pslibrary's, regenerated with an added f projector that was set by agreement with VASP.", "Sm's empty 4f level may really lie below the conduction band, and narrow the gap.", "The gap in r²SCAN+rVV10 is usually too narrow, unless a real 4f level lies inside it."], "caution": "Some of these results are doubtful; see the notes after them.", "structure": {"cell": {"a": 7.297, "c": 20.157}, "sites": [["Na", "3a", 0, 0, 0], ["Na", "6c", 0, 0, 0.3116], ["Sm", "3b", 0, 0, 0.5], ["Br", "18f", 0.0137, 0.3646, 0.252]], "relaxed_in": "r²SCAN+rVV10", "starting_structure": "a calculated one from the Open Quantum Materials Database"}, "values": {"stable_charges": null, "transition_levels": null}, "ground_state": {"method": "r²SCAN+rVV10", "program": "our DFT code", "energy_above_hull_meV_per_atom": 38, "magnetic_order_without_4f_moments": "none"}, "notes_on_the_results": {"notes": ["VASP then ran HSE06 on five of the defect's structures and on the perfect cell, with the atoms held. Those are the states that were stable in r²SCAN or might become so, and the hybrid hasn't tested any other charge. The valence-band top is the perfect cell's highest level, moved by r²SCAN's step from its k-point to the true top, and the gap of 5.6 eV is HSE06's by our DFT code. The 4f electrons of Sm are held in the core, so any band edge, level or trapping that they would bring is left out.", "Its levels in HSE06 aren't settled, since not every run finished soundly.", "Counting from the valence-band top, the study from r²SCAN+rVV10's energies, in the same gap, has (+2/+1) at 3.38 eV; (+1/0) at 4.64 eV; (0/−1) at 5.41 eV.", "These further numbers aren't settled. By HSE06's own states, at +2, +1 and 0, (+2/+1) lies 2.11 eV below the conduction-band bottom, and (+1/0) lies 0.94 eV below the conduction-band bottom.", "The remaining notes are on the crystal's structure and ground state.", "Another structure of this formula, one built by analogy with a form of Na₃GdBr₆, in space group R3, lies 13 meV per atom below the crystal."]}, "run_times": {"this_property": ["Our DFT code, r²SCAN single point, 2 runs (10 atoms): 8 s (50 k-points) and 13 s (5×5×5 k-mesh) on 4 vCPUs (Intel Xeon).", "Our DFT code, r²SCAN single point with band energies, 4 runs (10 atoms): from 11 s (50 k-points, bands at 19 k-points) to 15 s (50 k-points, bands at 47 k-points) on 4 vCPUs (Intel Xeon), summing to 52 s.", "Our DFT code, HSE06 single point with band energies (10 atoms, 16 k-points, bands at 4 k-points): 45 s on 16 vCPUs (Intel Xeon).", "Our DFT code, r²SCAN DFPT Γ-point phonons, permittivity and Born charges with their ground state (10 atoms, 50 k-points, 72-point k-mesh for the field's response in a reduced basis, 256-point k-mesh for the sum of the electric susceptibility): 3.4 min on 16 vCPUs (Intel Xeon).", "pydefect, finite-size charge corrections, 22 runs: 2 to 3 s each on 4 vCPUs, summing to 54 s.", "Its runs, timed or not, include those on the perfect crystal, and the semilocal search for the defect's structures."]}}